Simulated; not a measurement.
{"formula": "Ta2NbTe2Se4", "space_group": "P3m1", "property": "magnetic ground state among collinear orders", "method": {"name": "r²SCAN+rVV10", "program": "dft", "known_error": "On metals with no moment on V to Ni or in an f shell in our tests, it told rightly whether a magnet has a net moment or is an antiferromagnet in 4 of 7, gave moments to 7 of 18 that have no magnetic order, and made weak magnets' moments several times too large. Its competing phases and elements may have used any of our builds. Put on one zero, their energies agreed within 0.13 meV per atom in nine of ten, but about one magnetic run in fifty ended in another state."}, "notes": ["The moments are spins alone, and a site's is that within a sphere whose radius is about 0.4 of its atom's shortest bond.", "A label such as Ta1 counts that element's sites, in the structure's order.", "The values with spin–orbit coupling rest on a further run, with no atom moved and the spins started along c. All the others leave it out.", "r²SCAN+rVV10 can give a metal moments that are too large, or that the real one lacks, and can choose the wrong order."], "caution": "Some of these results are doubtful; see the notes after them.", "structure": {"cell": {"a": 3.519, "c": 20.756}, "sites": [["Ta", "1a", 0, 0, 0], ["Ta", "1b", "1/3", "2/3", 0.3113], ["Nb", "1a", 0, 0, 0.6412], ["Te", "1b", "1/3", "2/3", 0.5499], ["Te", "1b", "1/3", "2/3", 0.7327], ["Se", "1a", 0, 0, 0.2321], ["Se", "1a", 0, 0, 0.3907], ["Se", "1b", "1/3", "2/3", 0.0793], ["Se", "1b", "1/3", "2/3", 0.9206]], "relaxed_in": "r²SCAN+rVV10", "starting_structure": "a calculated one from the Alexandria database"}, "values": {"magnetic_order": "antiferromagnetic", "kind_of_order_is_decided_in_this_method": false, "net_moment_μB_per_formula_unit": 0.0, "site_moments_μB": {"Ta1": [0.43, -0.43], "Ta2": [0.42, -0.42], "Nb": [0.5, -0.5]}, "with_spin_orbit": {"sizes_of_spin_moments_μB": {"Ta": 0.35, "Nb": 0.5}}, "without_it_on_the_same_k_points": {"sizes_of_spin_moments_μB": {"Ta": 0.41, "Nb": 0.47}}, "list_of_orders": [{"order": "the ground state's order (spins opposed in none of the Ta1–Ta2 pairs at 6.77 Å, none of the Nb–Ta2 pairs at 7.15 Å and all of the Nb–Ta1 pairs at 7.46 Å)", "energy_meV_per_magnetic_atom": -0.8}, {"order": "spins opposed in all of the Ta1–Ta2 pairs at 6.77 Å, none of the Nb–Ta2 pairs at 7.15 Å and all of the Nb–Ta1 pairs at 7.46 Å", "energy_meV_per_magnetic_atom": 0.0}, {"order": "parallel spins", "energy_meV_per_magnetic_atom": 0}, {"order": "Nb opposed to Ta (spins opposed in none of the Ta1–Ta2 pairs at 6.77 Å, all of the Nb–Ta2 pairs at 7.15 Å and all of the Nb–Ta1 pairs at 7.46 Å)", "energy_meV_per_magnetic_atom": 0.8}]}, "ground_state": {"method": "r²SCAN+rVV10", "program": "dft", "energy_above_hull_meV_per_atom": 37}, "notes_on_the_results": {"notes": ["By their coarse meshes of k-points, the list's energies can be several meV off.", "The magnetic order is undecided, since the lowest states are too close to rank with confidence. One of them has a net moment of 2.5 μB per formula unit, and the values are for another. Spins are parallel out to 7.14 Å, and opposed in all of the Nb–Ta1 pairs at 7.45 Å and in none of the Ta1–Ta2 pairs at 7.63 Å. The spins form (001) layers 6.5 to 7.4 Å apart, three up and three down.", "This is the lowest state found from 18 collinear starts. The list's distances and energies, per Ta or Nb atom, are from rougher runs with fewer k-points, on the structure relaxed from parallel spins. With the two compared states relaxed and with the full k-points, this state lies 0.6 meV per Ta or Nb atom below parallel spins. The list leaves out further states, from +0.1 up."]}}